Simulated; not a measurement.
{"formula": "Ni5Pt", "space_group": "P4/mmm", "property": "magnetic moments under pressure", "method": {"name": "r²SCAN, from cells of slightly less and more volume with the shape and atoms relaxed, at 0 K", "program": "dft", "known_error": "In our tests of r²SCAN on three strongly magnetic metals, the net moment's fall with pressure was within 12% of the measured one in two of them, but three times too small in YFe₂, and in 29 crystals whose d ln m/d ln V was 1 or more, another meta-GGA found no magnetic order in half, and typically differed by a factor of two in the rest."}, "notes": ["The values leave out spin–orbit coupling.", "The remaining notes are on the crystal's structure and ground state.", "r²SCAN can give a metal moments that are too large, or that the real one lacks, and can choose the wrong order."], "caution": "The crystal's structure or ground state is in some doubt; see the notes after the results.", "structure": {"cell": {"a": 2.585, "c": 10.311}, "sites": [["Ni", "1a", 0, 0, 0], ["Ni", "2g", 0, 0, 0.3171], ["Ni", "2h", 0.5, 0.5, 0.1587], ["Pt", "1d", 0.5, 0.5, 0.5]], "relaxed_in": "r²SCAN", "starting_structure": "a calculated one from the Alexandria database"}, "values": {"log_moment_slope_with_log_volume": 0.84, "hydrostatic_bulk_modulus_GPa": 221}, "ground_state": {"method": "r²SCAN", "program": "dft", "energy_above_hull_meV_per_atom": 62, "magnetic_order": "ferromagnetic"}, "notes_on_the_results": {"notes": ["With 2% less and more volume (steps of 0.02 in ln V), and the shape and atoms relaxed, in the same magnetic order, the pressure changes by +4.63 and −4.19 GPa, which is a bulk modulus of 221 GPa. Each 1% of volume changes a by 0.28% and c by 0.44%.", "The integral of the spin density's size, which is 0.83 μB per atom, changes by −1.69% when squeezed and by +1.67% when stretched, so d ln m/d ln V is 0.84. The net moment changes by −0.058 and +0.057 μB per formula unit.", "The remaining notes are on the crystal's structure and ground state.", "Another structure of this formula, one from Alexandria in space group Cmmm, lies 55 meV per atom below the crystal."]}, "run_times": {"this_property": ["r²SCAN relaxation in a fixed cell, 7 runs (6 atoms, 1,350 k-points, spin-polarised): from 9 s (1 step) to 16 s (3 steps) on 16 vCPUs, summing to 93 s."]}}